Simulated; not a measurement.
{"formula": "BaAgScS3", "space_group": "Pnma", "property": "point defect", "of": {"defect": "N on S's site", "site": ["S", "4c", 0.4097, 0.25, 0.0684]}, "method": {"name": "r²SCAN supercell at one k-point, searched from several starting structures in PBEsol, corrected for its size, and set against HSE06's band edges", "program": "VASP 6.6.1, with our DFT code for the band edges and the permittivity, and pydefect 0.10.1 for the correction", "known_error": "Twenty-four acceptors' levels were 0.26 eV from measured ones on average, and mostly too deep; formation energies were 0.5 eV off for Schottky and Frenkel pairs, nearly all in halides, and a like calculation of neutral oxygen vacancies was 0.8 eV off."}, "notes": ["Charges from +1 to −1 were calculated, in a supercell of 72 atoms whose images lie 10.1 Å apart. There, at one mean-value k-point, away from Γ, VASP relaxed twelve defect structures with PBEsol, and then, with r²SCAN, the best at each charge that the defect held. A relaxation stops, often at its first step in the second functional, once it is predicted to gain under 4 meV more in the first or 8 meV in the second, and that gain is counted. One that runs out of steps may have up to 50 meV left. The size correction (after Kumagai and Oba) uses a static permittivity of 13 to 20 by axis. Of three sites it is on the one that is lowest at a charge of −1, by 0.79 and 1.49 eV in PBEsol. Its other charges were started only there, and on another site its levels may differ.", "N₂ is taken as no richer than at 1000 K and 1 bar, and all else is at 0 K.", "Only the nearest neighbours are listed, so longer bonds may be left out.", "The remaining notes are on the crystal's structure and ground state.", "r²SCAN puts Cu's and Ag's filled d levels too high, so such a compound's gap is typically 0.6 to 1.1 eV too narrow, and can close."], "structure": {"cell": {"a": 13.721, "b": 4.006, "c": 10.132}, "sites": [["Ag", "4c", 0.0047, 0.25, 0.0959], ["Ba", "4c", 0.2651, 0.25, 0.5464], ["Sc", "4c", 0.4837, 0.25, 0.838], ["S", "4c", 0.1073, 0.25, 0.8612], ["S", "4c", 0.136, 0.25, 0.2666], ["S", "4c", 0.4097, 0.25, 0.0684]], "relaxed_in": "r²SCAN", "starting_structure": "a calculated one from the Open Quantum Materials Database"}, "values": {"host_band_gap_eV": 1.88, "stable_charges": [0, -1], "transition_levels": [{"charges": "0/-1", "above_valence_band_eV": 0.04, "below_conduction_band_eV": 1.85, "kind": "shallow acceptor"}], "formation_energy_with_fermi_level_at_valence_band_top_eV": {"+1": 3.58, "0": 3.56, "-1": 3.6}, "formation_energy_with_fermi_level_in_mid_gap_eV": 2.66, "growth_for_these_energies": {"favours_the_defect": "most", "chemical_potentials_from_elements_at_0_K_eV": {"N": -1.03, "S": -0.42}, "in_equilibrium_with": ["the phases into which the crystal would decompose, in its place", "elemental Ag", "N₂ gas at 1000 K and 1 bar", "solid BaAg₂S₂ from our own calculations", "solid Ba₃Sc₂S₆ from our own calculations", "solid BaAgSc₃S₆ from the Materials Project"]}}, "ground_state": {"method": "r²SCAN", "program": "our DFT code", "energy_above_hull_meV_per_atom": 22, "magnetic_order": "none"}, "notes_on_the_results": {"notes": ["Aligned by the mean electrostatic potential, HSE06's valence-band top lies 0.40 eV below r²SCAN's, and its conduction-band bottom 0.23 eV above r²SCAN's, whose gap is 1.26 eV with the supercell's settings. Unless it is said below, a deep level stays put while those edges move, so its depth changes by that edge's shift.", "The level (0/−1) is shallow: no deeper state of its hole was found by a search that began in PBEsol, and a hydrogen-like model with a calculated band mass of 0.74 free-electron masses binds it by roughly 0.035 eV. No positive state was found to be stable in the gap (though +1 misses by only 0.02 eV).", "At a charge of −1, it has 3 Sc at 2.05 to 2.08 Å and 2 Ba at 3.29 Å, where S had 3 Sc at 2.55 to 2.66 Å and 2 Ba at 3.13 Å, and lies 0.4 Å off the site.", "At a charge of +1 it or the atoms near it can rearrange, but the best such structure that was found misses being stable by 0.02 eV where it comes nearest: it has 1 S at 1.76 Å and 2 Sc at 2.04 to 2.07 Å, where S had 3 Sc at 2.55 to 2.66 Å and 2 Ba at 3.13 Å (of which 2 Ba are now 3.41 to 4.58 Å away and 1 Sc is now 3.62 Å away), and lies 1.5 Å off the site.", "These energies put the crystal 22 meV per atom above its competing phases of other formulas, which is within the functional's error, so it is taken as level with them, which narrows the chemical potentials' range or fixes them."]}, "run_times": {"this_property": ["Our DFT code, r²SCAN single point (24 atoms, 20 k-points): 15 s on 4 vCPUs (Intel Xeon).", "Our DFT code, HSE06 single point (24 atoms, 32 k-points): 2.3 min on 32 vCPUs (Intel Xeon).", "Our DFT code, r²SCAN single point with band energies (24 atoms, 63 k-points, bands at 4 k-points): 12 s on 16 vCPUs (Intel Xeon).", "Our DFT code, r²SCAN DFPT Γ-point phonons, permittivity and Born charges with their ground state (24 atoms, 48 k-points, further k-points of its own for the field's response): 4.8 min on 16 vCPUs (Intel Xeon).", "pydefect, finite-size charge corrections, 16 runs: 1 to 3 s each on 4 vCPUs, summing to 29 s.", "Its runs, timed or not, include those on the perfect crystal, and any on an element, but not those behind its hull of competing phases."]}}